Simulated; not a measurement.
{"formula": "In2GeSe", "space_group": "I-42d", "property": "point defect", "of": {"defect": "Se on Ge's site"}, "method": {"name": "r²SCAN+rVV10 supercell at one k-point, searched from several starting structures in PBEsol, corrected for its size, and set against HSE06's band edges", "program": "VASP 6.6.1, with our DFT code for the band edges and the permittivity, and pydefect 0.10.1 for the correction", "known_error": "This sort of defect wasn't checked systematically, but donors' levels deeper than 0.1 eV were 0.4 eV from measured ones on average, and anion vacancies' 0.6 eV; formation energies were 0.5 eV off for Schottky and Frenkel pairs, nearly all in halides, and a like calculation of neutral oxygen vacancies was 0.8 eV off."}, "notes": ["Charges from +2 to 0 were calculated, in a supercell of 48 atoms whose images lie 11.5 Å apart. There, at one mean-value k-point, away from Γ, VASP relaxed seven defect structures with PBEsol, and then, with r²SCAN+rVV10, the best at each charge that the defect held. A relaxation stops, often at its first step in the second functional, once it is predicted to gain under 4 meV more in the first or 8 meV in the second, and that gain is counted. One that runs out of steps may have up to 50 meV left. The size correction (after Kumagai and Oba) uses a static permittivity of 15.5 to 17.1 by axis, from our DFT code's perturbation theory with r²SCAN. That functional gives this crystal a direct gap of only 0.24 eV, so the permittivity is a rough one, from a coarse k-mesh that avoids the points of high symmetry."], "caution": "Some of these results are doubtful; see the notes after them.", "structure": {"cell": {"a": 6.122, "c": 12.458}, "sites": [["In", "8d", 0.2283, 0.25, 0.125], ["Ge", "4a", 0, 0, 0], ["Se", "4b", 0, 0, 0.5]], "relaxed_in": "r²SCAN+rVV10", "starting_structure": "a calculated one from the Alexandria database"}, "values": {"host_band_gap_eV": 0.49, "stable_charges": [2, 1, 0], "further_charges_may_be_stable": true, "transition_levels": [{"charges": "+2/+1", "above_valence_band_eV": 0.48, "below_conduction_band_eV": 0.01, "kind": "shallow donor"}, {"charges": "+1/0", "above_valence_band_eV": 0.48, "below_conduction_band_eV": 0.0, "kind": "shallow donor"}], "formation_energy_with_fermi_level_at_valence_band_top_eV": {"+2": -0.76, "+1": -0.29, "0": 0.2}, "formation_energy_with_fermi_level_in_mid_gap_eV": -0.28, "growth_for_these_energies": {"favours_the_defect": "most", "chemical_potentials_from_elements_at_0_K_eV": {"Se": -1.31, "Ge": 0.0}, "in_equilibrium_with": ["the phases into which the crystal would decompose, in its place", "elemental Ge", "elemental In", "solid InSe from the Materials Project"]}}, "ground_state": {"method": "r²SCAN+rVV10", "program": "our DFT code", "energy_above_hull_meV_per_atom": 15, "magnetic_order": "none"}, "notes_on_the_results": {"notes": ["Aligned by the mean electrostatic potential, HSE06's valence-band top lies 0.12 eV below r²SCAN+rVV10's, and its conduction-band bottom 0.15 eV above r²SCAN+rVV10's, whose gap is 0.21 eV with the supercell's settings. Unless it is said below, a deep level stays put while those edges move, so its depth changes by that edge's shift.", "The level (+2/+1) is shallow: no deeper state of its electron was found by a search that began in PBEsol, and a hydrogen-like model with a calculated band mass of 0.053 free-electron masses binds it by roughly 0.011 eV. The level (+1/0) is shallow: no deeper state of its electron was found by a search that began in PBEsol, and a hydrogen-like model with a calculated band mass of 0.053 free-electron masses binds it by under 0.01 eV.", "At a charge of +2, it has 4 In at 2.75 Å, where Ge had 4 In at 2.59 Å.", "These energies put the crystal 15 meV per atom above its competing phases of other formulas, which is within the functional's error, so it is taken as level with them, which narrows the chemical potentials' range or fixes them.", "No run was made at a negative charge, since the search stops where PBEsol shows no level of the defect's own for more electrons, so such a state isn't ruled out.", "With the Fermi level less than 0.38 eV above the valence-band top its energy is below zero, so it would form until it had pushed the Fermi level back.", "With so narrow a gap in r²SCAN the bands are far from parabolic, so the band mass is rough, and so is a shallow level's depth. Only the nearest neighbours are listed, so longer bonds may be left out.", "The remaining notes are on the crystal's structure and ground state.", "In r²SCAN+rVV10, a gap as narrow as this crystal's is often half the real one, or less."]}, "run_times": {"this_property": ["Our DFT code, r²SCAN single point, 2 runs (8 atoms): 6 s (36 k-points) and 12 s (200 k-points) on 4 vCPUs (AMD EPYC).", "Our DFT code, r²SCAN single point with band energies, 4 runs (8 atoms): from 7 s (75 k-points, bands at 4 k-points) to 19 s (5×5×5 k-mesh, bands at 70 k-points) on 4 vCPUs, summing to 47 s.", "Our DFT code, HSE06 single point with band energies, 2 runs (8 atoms, 75 k-points): 56 s (bands at 1 k-point) and 68 s (bands at 3 k-points) on 16 vCPUs (AMD EPYC).", "Our DFT code, r²SCAN DFPT permittivity and Born charges with their ground state (8 atoms, 32 k-points): 7.5 min on 4 vCPUs (Intel Xeon 6975P-C).", "Our DFT code, r²SCAN DFPT Γ-point phonons with their ground state (8 atoms, 32 k-points): 12 min on 4 vCPUs (Intel Xeon 6975P-C).", "pydefect, finite-size charge corrections, 5 runs: 2 to 3 s each on 4 vCPUs (AMD EPYC), summing to 13 s.", "Its runs, timed or not, include those on the perfect crystal, and any on an element, but not those behind its hull of competing phases."]}}